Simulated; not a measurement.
{"formula": "K2Mn(SO4)2·2H2O", "space_group": "P-1", "property": "relaxed structure and ground state", "method": {"name": "rVV10", "program": "VASP 6.6.1", "in_general": "The crystal is relaxed with density functional theory in VASP, a plane-wave PAW code, using rVV10, a nonlocal van der Waals functional, with spin. DFT starts from a learned potential's guess (PET-MAD or PET-OMat) where that lies near the starting structure, and from the starting structure too where the guess goes far. A few collinear magnetic orders are tried wherever a moment survives, and the relaxation keeps the starting symmetry unless such an order lowers it. All this is at 0 K, for perfectly ordered crystals, without zero-point energy, spin–orbit coupling or a Hubbard U. VASP gives the energies, forces and stresses, and our own optimiser moves the atoms and the cell, with the stress corrected for the finite cutoff.", "caveats": ["This functional's exchange is a GGA's, which makes a magnetic insulator's gap far too narrow, or closes it. In our test rev-vdW-DF2 gave NiCl₂ 1.0 eV, where HSE06 gave 4.2."]}, "notes": ["This functional's exchange is a GGA's, which makes a magnetic insulator's gap far too narrow, or closes it. In our test rev-vdW-DF2 gave NiCl₂ 1.0 eV, where HSE06 gave 4.2."], "caution": "Some of these results are doubtful; see the notes after them.", "values": {"volume_Å3_per_atom": 11.83, "density_g_per_cm3": 2.67, "formation_energy_eV_per_atom": -1.536, "band_gap_eV": 2.35, "least_direct_gap_eV": 2.35, "magnetic_order": "antiferromagnetic", "net_spin_moment_μB_per_formula_unit": 0.0, "largest_atomic_spin_moment_μB": 4.16}, "structure": {"cell": {"a": 6.509, "b": 7.287, "c": 10.758, "alpha": 72.56, "beta": 74.31, "gamma": 70.13}, "sites": [["K", "2i", 0.21, 0.2482, 0.099], ["K", "2i", 0.2649, 0.7344, 0.4292], ["Mn", "2i", 0.2457, 0.0325, 0.7496], ["H", "2i", 0.1619, 0.4323, 0.7149], ["H", "2i", 0.2651, 0.652, 0.8605], ["H", "2i", 0.3647, 0.6773, 0.7062], ["H", "2i", 0.3673, 0.3352, 0.7929], ["S", "2i", 0.2564, 0.772, 0.0753], ["S", "2i", 0.2658, 0.2298, 0.4138], ["O", "2i", 0.0678, 0.3758, 0.3616], ["O", "2i", 0.1147, 0.8717, 0.1875], ["O", "2i", 0.1366, 0.6561, 0.0426], ["O", "2i", 0.1893, 0.1035, 0.5476], ["O", "2i", 0.2309, 0.7267, 0.772], ["O", "2i", 0.2963, 0.3188, 0.7273], ["O", "2i", 0.3082, 0.9352, 0.9556], ["O", "2i", 0.3897, 0.0895, 0.3208], ["O", "2i", 0.419, 0.3352, 0.4256], ["O", "2i", 0.4705, 0.6377, 0.1166]], "relaxed_in": "rVV10", "starting_structure": "a measured one from the Crystallography Open Database", "before_relaxation": {"space_group": "P-1", "cell": {"a": 6.574, "b": 7.332, "c": 10.7, "alpha": 72.89, "beta": 73.91, "gamma": 69.77}, "sites": [["K", "2i", 0.2094, 0.2512, 0.0997], ["K", "2i", 0.265, 0.734, 0.4267], ["Mn", "2i", 0.2475, 0.0274, 0.7495], ["H", "2i", 0.181, 0.409, 0.7205], ["H", "2i", 0.271, 0.668, 0.841], ["H", "2i", 0.335, 0.685, 0.718], ["H", "2i", 0.337, 0.327, 0.7836], ["S", "2i", 0.254, 0.7761, 0.0755], ["S", "2i", 0.2665, 0.2269, 0.4162], ["O", "2i", 0.0743, 0.3671, 0.363], ["O", "2i", 0.1087, 0.8808, 0.1824], ["O", "2i", 0.1417, 0.6583, 0.0441], ["O", "2i", 0.1894, 0.1053, 0.5476], ["O", "2i", 0.238, 0.7229, 0.7717], ["O", "2i", 0.2877, 0.3141, 0.7306], ["O", "2i", 0.3091, 0.9291, 0.9554], ["O", "2i", 0.3931, 0.089, 0.3244], ["O", "2i", 0.412, 0.3316, 0.4296], ["O", "2i", 0.4595, 0.6484, 0.1208]]}}, "measured": ["Measured at an unlisted temperature: a = 6.574 Å, b = 7.332 Å, c = 10.700 Å, α = 72.89°, β = 73.91° and γ = 69.77° (Zeitschrift für Kristallographie 217, 242, 2002; COD 8103745). The relaxed volume is 0.9% smaller. In the measured cell, the relaxed fractional coordinates put every atom but H within 0.10 Å of its measured place, and every H within 0.28 Å. A measured place of H is often rough, above all where it was found with X-rays, which hardly see H and put it too near the atom that it is bonded to."], "notes_on_the_results": {"notes": ["Relaxed K₂Mn(SO₄)₂·2H₂O: space group P-1, 38 atoms in the primitive cell, 11.83 Å³ per atom, 2.67 g/cm³", "Neighbours: K1 has 9 O at 2.71 to 3.05 Å. K2 has 8 O at 2.74 to 3.15 Å [1 more O at 3.46 Å]. Mn has 6 O at 2.15 to 2.23 Å [MnO₆ octahedron, angles 85 to 96°]. H1 and H2 have 1 O at 0.99 Å, and face 1 O at 1.85 to 1.92 Å (O–H···O 138 to 161°). H3 and H4 have 1 O at 1.00 Å, and face 1 O at 1.71 Å (O–H···O 164 to 170°). S1 and S2 have 4 O at 1.49 to 1.52 Å. O1, O3 and O9 have 1 S at 1.49 to 1.50 Å and 2 K at 2.74 to 3.05 Å. O2, O7 and O8 have 1 S at 1.52 Å, 1 Mn at 2.18 to 2.23 Å (S–O–Mn 130 to 134°) and 2 K at 2.71 to 2.93 Å. O4 has 1 S at 1.52 Å, 1 Mn at 2.18 Å (S–O–Mn 137°) and 2 K at 2.76 and 3.15 Å. O5 and O6 have 2 H at 0.99 to 1.00 Å (106 to 109° apart), 1 Mn at 2.15 to 2.20 Å and 1 K at 2.80 to 2.86 Å. O10 has 1 S at 1.50 Å and 1 K at 2.79 Å. The shortest K–S distance is 3.37 Å, K–Mn 3.89 Å and K–K 3.96 Å.", "DFT ends in this structure both from the starting structure and from a learned potential's guess.", "Formation energy: −1.536 eV per atom, from bcc K (space group Im-3m), antiferromagnetic γ-Mn (space group I4/mmm, not its usual form), H₂ molecules, orthorhombic S₈ (space group Fddd) and O₂ molecules.", "Magnetism: antiferromagnetic, with no net moment. Spins are opposed in all of the Mn–Mn pairs at 5.45 Å and in all at 5.56 Å. The spins form alternating (001) layers, 5.0 Å apart. The moments within atomic spheres, whose radii are about 0.4 of each atom's shortest bond and so grow with it, are Mn ±4.16 μB.", "This is the lowest state found from ten collinear starts. On the structure relaxed from parallel spins, rougher runs with fewer k-points give the states these energies in meV per Mn, by the share of Mn–Mn pairs that are opposed: all at 5.45 Å, all at 5.56 Å, all at 6.51 Å and none at 7.29 Å, −6.5; this order (all at 5.45 Å, all at 5.56 Å, none at 6.51 Å and none at 7.29 Å), −6.3; none at 5.45 Å, all at 5.56 Å, none at 6.51 Å and none at 7.29 Å, −4.7; all at 5.45 Å, none at 5.56 Å, none at 6.51 Å and none at 7.29 Å, −4.5; parallel, 0. With the full k-points, and relaxed only where that promised a gain, this state lies 6.2 meV per Mn below parallel spins. Relaxing this order promised next to no gain, so its structure is the one to which the parallel start relaxed. The order that is lowest in the list has no final run to set against this one, so the pattern of the opposed spins is in doubt. The list leaves out further states, from −3.2 up.", "Band gap (rVV10): 2.35 eV, direct, at the zone-boundary point k = (0.5, 0.5, 0). The conduction bands are as low at the zone-boundary point k = (0.5, 0.5, 0.5), to within 0.01 eV. Here k is in the reciprocal axes of the conventional cell."], "on_the_method": {"caveats": ["Relaxing this order promised next to no gain, so its structure is the one to which the parallel start relaxed. The order that is lowest in the list has no final run to set against this one, so the pattern of the opposed spins is in doubt."]}}, "run_times": {"this_calculation": ["The learned potential PET-OMat, first guess at the structure, which DFT may not use (38 atoms): 15 s on 4 vCPUs (Intel Xeon).", "VASP, rVV10 single point, 19 runs (spin-polarised): from 2.7 min (38 atoms, 12 k-points, light settings) to 18 min (76 atoms, 9 k-points, light settings) on 32 vCPUs, summing to 2.6 h.", "The learned potential PET-OMat, finite-difference Hessian to precondition DFT's relaxation, 2 runs (38 atoms): 23 s each on 4 vCPUs (AMD EPYC).", "VASP, rVV10 relaxation, 2 runs (38 atoms, 12 k-points, spin-polarised): 25 min (7 steps) and 61 min (19 steps) on 32 vCPUs (AMD EPYC).", "VASP, rVV10 single point with band energies (38 atoms, 48 k-points, bands at 177 k-points, spin-polarised): 47 min on 32 vCPUs (AMD EPYC).", "Together these used 156 vCPU-hours."]}}